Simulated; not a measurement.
{"formula": "Cs2Zn5(HPO4)6·4H2O", "space_group": "P-1", "property": "orbital make-up of the electronic states", "method": {"name": "r²SCAN+rVV10, with Löwdin's projections of the states", "program": "our DFT code", "known_error": "In our tests on 61 crystals, our DFT code and VASP agreed within 0.05 eV on a centre and 1 point on a share nine times in ten, but another choice of orbitals often changes a share by 10 to 60% of itself, and typically moves a centre by 0.1 eV, or by 0.3 for an early metal's d and 0.7 for a metal's p."}, "notes": ["Our DFT code projects the states on free atoms' orbitals, made orthogonal by Löwdin's method, and our own script averages over energy, so counts and shares are approximate.", "A shell's centre is the mean energy of the middle 80% of its filled states, over all its element's atoms, and its marks are the means around their 10% and 90% points. Its count includes its share of the bonds, so a formally empty shell has one too.", "What a shell has below the lowest energy that is counted, as in the 2s bands of N, O and F, is left out, so its count can be short.", "In our tests against measurement (in arXiv:1505.05245 and arXiv:2007.11150), r²SCAN put the d states of Zn and Cd 1.6 to 3.2 eV too high.", "Energies are from the valence-band top, and states are counted down to −12 eV, or −17 for Cs 5p and Zn 3d. A shell may have gaps between its marks, so its centre is a mean and needn't be a level. Weight in a distant band can pull a mark far out, and the centre too.", "The shares of the highest filled and the lowest empty state are means over any states that are degenerate with them. Those within 0.3 eV can differ, since a flatter band nearby can outweigh that state.", "The empty d shell of Cs isn't projected on, so the other atoms' shares take in part of that weight.", "These states are calculated without spin–orbit coupling, which would split Cs 5p.", "The remaining notes are on the crystal's structure and ground state.", "The gap in r²SCAN+rVV10 is typically 20 to 30% too narrow, by our tests."], "caution": "Some of these results are doubtful; see the notes after them.", "structure": {"cell": {"a": 8.27, "b": 9.663, "c": 9.889, "alpha": 111.15, "beta": 111.89, "gamma": 97.14}, "sites": [["Cs", "2i", 0.4795, 0.9934, 0.7665], ["Zn", "1a", 0, 0, 0], ["Zn", "2i", 0.0508, 0.6631, 0.223], ["Zn", "2i", 0.4287, 0.3279, 0.5729], ["H", "2i", 0.0382, 0.8762, 0.5249], ["H", "2i", 0.1043, 0.8385, 0.786], ["H", "2i", 0.1477, 0.7603, 0.9029], ["H", "2i", 0.1283, 0.5504, 0.6457], ["H", "2i", 0.2108, 0.2684, 0.0509], ["H", "2i", 0.2416, 0.2695, 0.2166], ["H", "2i", 0.4171, 0.5645, 0.8956], ["P", "2i", 0.1271, 0.0139, 0.3649], ["P", "2i", 0.2262, 0.5487, 0.4628], ["P", "2i", 0.3163, 0.5633, 0.072], ["O", "2i", 0.0219, 0.898, 0.6267], ["O", "2i", 0.0388, 0.5251, 0.3272], ["O", "2i", 0.0701, 0.8637, 0.3798], ["O", "2i", 0.1244, 0.9781, 0.2027], ["O", "2i", 0.1526, 0.8599, 0.9004], ["O", "2i", 0.1831, 0.3991, 0.9638], ["O", "2i", 0.2243, 0.2023, 0.1077], ["O", "2i", 0.2217, 0.6124, 0.6319], ["O", "2i", 0.2378, 0.6821, 0.1538], ["O", "2i", 0.2674, 0.393, 0.424], ["O", "2i", 0.3117, 0.1146, 0.5101], ["O", "2i", 0.3696, 0.6313, 0.9658], ["O", "2i", 0.3702, 0.6781, 0.4823], ["O", "2i", 0.4892, 0.5528, 0.1961]], "relaxed_in": "r²SCAN+rVV10", "starting_structure": "a calculated one from the Materials Project"}, "values": {"filled_shells": {"Cs 5p": {"electrons_per_atom": 6.0, "centre_eV": -5.7, "lower_mark_eV": -6.0, "upper_mark_eV": -4.7}, "Zn 3d": {"electrons_per_atom": 9.9, "centre_eV": -3.54, "lower_mark_eV": -5.2, "upper_mark_eV": -1.4}, "H 1s": {"electrons_per_atom": 0.4, "centre_eV": -7.11, "lower_mark_eV": -8.9, "upper_mark_eV": -4.0}, "P 3p": {"electrons_per_atom": 1.1, "centre_eV": -5.08, "lower_mark_eV": -7.4, "upper_mark_eV": -2.3}, "O 2p": {"electrons_per_atom": 5.1, "centre_eV": -3.01, "lower_mark_eV": -7.0, "upper_mark_eV": -0.5}}, "shares_within_0.3_eV_of_the_valence_band_top_percent": {"O 2p": 86, "Zn 3d": 11, "the rest": 2}, "shares_within_0.3_eV_of_the_conduction_band_bottom_percent": {"H 1s": 12, "O 2p": 4, "P 3p": 1, "the rest": 83}, "shares_of_the_highest_filled_state_percent": {"O 2p": 86, "Zn 3d": 12, "the rest": 2}, "shares_of_the_lowest_empty_state_percent": {"H 1s": 12, "O 2p": 3, "the rest": 85}}, "ground_state": {"method": "r²SCAN+rVV10", "program": "our DFT code", "energy_above_hull_meV_per_atom": 4, "magnetic_order": "none"}, "notes_on_the_results": {"notes": ["The highest energy at which Cs 5p holds most of the states is −5.68 eV, with no empty range between that and the next filled states.", "The rest of the states lies in shells that aren't named, such as most elements' outer s, or in no orbital, as between the atoms. At the conduction-band bottom it is so large that the named shells are a poor description. Most metals' empty p shells aren't projected on, so their neighbours' counts and shares take in part of that weight.", "The remaining notes are on the crystal's structure and ground state.", "Learned potentials relaxed some other structures of this formula and put them higher, and DFT didn't calculate them, so one may still be lower."]}, "run_times": {"this_property": ["Our DFT code, r²SCAN+rVV10 single point with density of states (55 atoms, 36 k-points, 392-point k-mesh for the density of states): 3.4 min on 16 vCPUs (AMD EPYC)."]}}